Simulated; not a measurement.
{"formula": "Cu2GeTe3", "space_group": "Imm2", "property": "dilute substitutional solute", "of": {"solute": "Se"}, "method": {"name": "r²SCAN+rVV10 supercell, relaxed in a fixed cell and corrected for its strain", "program": "dft", "known_error": "In pure non-magnetic metals, plain r²SCAN missed 22 measured heats of solution by 0.13 eV on average and up to 0.5, 32 changes of volume by 0.6 Å³ and up to 3.8, with transition metals' the worst, and 18 bindings with a vacancy by 0.07 eV and up to 0.2, and all three heats at saturation were 0.3 to 0.7 eV too high; no compound was checked."}, "notes": ["One atom of Se took the place of one of Te or Ge or Cu in a supercell of 48 atoms that repeats every 10.4 Å, and the atoms were relaxed in the fixed cell. Each of four unlike sites was calculated.", "An element's sites are numbered in the order in which the structure lists them.", "The values leave out spin–orbit coupling.", "The remaining notes are on the crystal's structure and ground state.", "r²SCAN+rVV10 puts Cu's and Ag's filled d levels too high, so such a compound's gap is typically 0.6 to 1.1 eV too narrow, and can close."], "values": {"replaces": "Te", "site": ["Te", "4d", 0, 0.1729, 0.2673], "heat_of_solution_from_its_element_eV": -0.42, "chemical_potential_of_the_replaced_atom_for_that_heat_from_its_element_eV": -0.14, "heat_of_solution_at_saturation_eV": 0.08, "change_of_volume_Å3_per_solute_atom": -10.8}, "structure": {"cell": {"a": 4.272, "b": 12.591, "c": 5.883}, "sites": [["Cu", "4d", 0, 0.3326, 0], ["Ge", "2a", 0, 0, 0.0245], ["Te", "2b", 0, 0.5, 0.2434], ["Te", "4d", 0, 0.1729, 0.2673]], "relaxed_in": "r²SCAN+rVV10", "starting_structure": "a calculated one from the Materials Project"}, "ground_state": {"method": "r²SCAN+rVV10", "program": "dft", "energy_above_hull_meV_per_atom": 15, "magnetic_order": "none"}, "notes_on_the_results": {"notes": ["Its heat of solution on Te2 is −0.42 eV, counted from trigonal Se (space group P3_121), so dissolving it gives off heat. That is for the growth of the host that favours the solute most, with a chemical potential, counted from the element at 0 K, of −0.14 eV for Te, in equilibrium with elemental Ge and solid GeTe from Alexandria. The heat would be −0.35 eV on Te1, 0.99 eV on Ge and 1.48 eV on Cu, in the growth that favours each. So those differences needn't be site preferences. The Se prefers the site of Te2 to that of Ge by 1.55 eV where the host is grown poorest in Te, and the site of Te2 to that of Ge by 1.27 eV where it is poorest in Ge or Cu. At saturation the heat on Te2 is 0.08 eV, with chemical potentials, counted from the elements at 0 K, of −0.40 eV for Se and −0.03 eV for Te, in equilibrium with solid GeTe from Alexandria, solid Cu₃GeTe₄ (structure by analogy) and solid Cu₅Ge₂Se₇ (structure by analogy). That heat depends on how stable solid GeTe, solid Cu₃GeTe₄ and solid Cu₅Ge₂Se₇ really are, for which only a predicted structure was used. The higher the heat at saturation, the less dissolves.", "With the Se on Te2, relaxing moves the nearest atoms: 3 Cu by 0.15 Å inwards; 1 Ge by 0.10 Å inwards. The Se ends 0.07 Å off the site, and as nearest neighbours has 3 Cu at 2.41 Å and 1 Ge at 2.43 Å. By the cell's stress and the host's bulk modulus, each atom of Se would shrink the crystal by 10.8 Å³, or 41% of a mean atom's volume. For the fixed cell's strain, 0.01 eV has been taken off its energy there. This state has no moments, and no run started with one on the solute.", "On Te1 the Se would change the volume by −10.3 Å³, and has 2 Cu at 2.43 Å and 2 Ge at 2.54 Å. On Ge it would change the volume by +8.3 Å³, and has 4 Te at 2.64 to 3.07 Å. On Cu it would change the volume by +20.6 Å³, ends 0.93 Å off the site, and has 3 Te at 2.73 to 2.82 Å.", "No site between the atoms was calculated. Each cell was relaxed again after the Se had been pushed 0.3 Å off its place, so that no symmetry could hold it. That gained no more than 0.02 eV. A lower form may still have been missed. Zero-point motion and the entropy of vibrations are left out."]}, "run_times": {"this_property": ["Choice of a supercell: 3 s on 16 vCPUs (AMD EPYC).", "r²SCAN+rVV10 single point (6 atoms, 1,024 k-points): 24 s on 4 vCPUs (Intel Xeon 6975P-C).", "r²SCAN+rVV10 single point, 12 runs: from 11 s (6 atoms, 1,024 k-points) to 4.0 min (48 atoms, 128 k-points) on 16 vCPUs (AMD EPYC), summing to 20 min.", "r²SCAN+rVV10 relaxation in a fixed cell, 13 runs (48 atoms, 16 k-points): from 41 s (5 steps) to 2.5 min (9 steps) on 16 vCPUs (AMD EPYC), summing to 16 min.", "Together these used 9.5 vCPU-hours.", "Its runs, timed or not, include those on the perfect crystal, but not any shared ones behind its elements' energies and its competing phases."]}}